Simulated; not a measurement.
{"formula": "Bi4GeSe7", "space_group": "P-3m1", "property": "point defect", "of": {"defect": "Se vacancy", "site": ["Se", "2d", "1/3", "2/3", 0.654]}, "method": {"name": "HSE06 supercell at one k-point, with the atoms held where r²SCAN+rVV10 left them after a search in PBEsol, and corrected for its size", "program": "VASP 6.6.1, with our DFT code for the band gap and the permittivities, and pydefect 0.10.1 for the correction", "known_error": "Seven anion vacancies' levels were 0.5 eV from measured ones on average."}, "notes": ["The remaining notes are on the crystal's structure and ground state.", "The ground state's two gaps alone don't show whether spin–orbit coupling has inverted the bands.", "Without spin–orbit coupling, the gap in r²SCAN+rVV10 of a compound of Pb, Bi or Po can be far wider than the real one, as it is in PbTe and Bi₂Te₃.", "With spin–orbit coupling a gap in r²SCAN+rVV10 is usually too narrow, unless the bands are inverted, so it needn't be nearer the real one than the gap without."], "caution": "Some of these results are doubtful; see the notes after them.", "structure": {"cell": {"a": 4.114, "c": 22.826}, "sites": [["Bi", "2d", "1/3", "2/3", 0.1542], ["Bi", "2d", "1/3", "2/3", 0.4147], ["Ge", "1a", 0, 0, 0], ["Se", "1b", 0, 0, 0.5], ["Se", "2c", 0, 0, 0.2228], ["Se", "2d", "1/3", "2/3", 0.654], ["Se", "2d", "1/3", "2/3", 0.9321]], "relaxed_in": "r²SCAN+rVV10", "starting_structure": "a calculated one from the Alexandria database"}, "values": {"host_band_gap_eV": 0.86, "stable_charges": [2, 0], "transition_levels": [{"charges": "+2/0", "above_valence_band_eV": 0.67, "below_conduction_band_eV": 0.19}]}, "ground_state": {"method": "r²SCAN+rVV10", "program": "our DFT code", "energy_above_hull_meV_per_atom": 16, "magnetic_order": "none"}, "notes_on_the_results": {"notes": ["By its imaginary polar vibration the perfect crystal would distort at 0 K, and these numbers are for the undistorted form.", "Charges from +2 to −2 were calculated, in a supercell of 84 atoms whose images lie 10.9 Å apart. There, at one mean-value k-point, away from Γ, VASP relaxed 14 defect structures with PBEsol, and then, with r²SCAN+rVV10, the best at each charge that the defect held. A relaxation stops, often at its first step in the second functional, once it is predicted to gain under 4 meV more in the first or 8 meV in the second, and that gain is counted. One that runs out of steps may have up to 50 meV left. The size correction (after Kumagai and Oba) uses a static permittivity taken as 17 to over 200 by axis. In our DFT code's perturbation theory with r²SCAN a polar vibration is imaginary, at 26i cm⁻¹, so the crystal has no static permittivity of its own, and that vibration is taken as real and very soft. Of three sites it is on the one that is lowest at a charge of +2, by 0.02 and 0.41 eV in PBEsol. Its other charges were started only there, and on another site its levels may differ. Of the four sites that Se has, only three were calculated.", "VASP then ran HSE06 on three of the defect's structures and on the perfect cell, with the atoms held. Those are the states that were stable in r²SCAN or might become so, and the hybrid hasn't tested any other charge. The valence-band top is the perfect cell's highest level, moved by r²SCAN's step from its k-point to the true top, and the gap of 0.9 eV is HSE06's by our DFT code. These values leave out spin–orbit coupling, which narrows the ground state's gap by 0.54 eV.", "As the Fermi level rises through the gap, the defect's charge goes from +2 to 0. (+2/0) lies 0.67 eV above the valence-band top and 0.19 eV below the conduction-band bottom. It takes more than one electron at once (negative U), and there the charge +1 lies 0.13 eV higher. No negative state was found to be stable in the gap.", "Counting from the valence-band top, the study from r²SCAN+rVV10's energies, in the same gap, has (+2/0) at 0.41 eV. Not all of that study's levels are settled.", "At a charge of +2, its 3 nearest Bi (at first 2.85 Å away) move about 0.15 Å outwards. At a charge of 0, its 3 nearest Bi (at first 2.85 Å away) move about 0.15 Å inwards.", "Not every starting structure settled in the search for a distortion that traps an electron at a charge of +2, so a lower state at a charge of +1 may have been missed."]}, "run_times": {"this_property": ["Our DFT code, r²SCAN single point, 2 runs (12 atoms): 12 s (144 k-points) and 13 s (36 k-points) on 4 vCPUs (Intel Xeon).", "Our DFT code, r²SCAN single point with band energies (12 atoms, 144 k-points, bands at 71 k-points): 10 s on 16 vCPUs (AMD EPYC).", "Our DFT code, r²SCAN single point with band energies, 2 runs (12 atoms): 10 s (144 k-points, bands at 8 k-points) and 17 s (98 k-points, bands at 4 k-points) on 4 vCPUs (AMD EPYC).", "Our DFT code, HSE06 single point with band energies (12 atoms, 98 k-points, bands at 6 k-points): 4.0 min on 16 vCPUs (AMD EPYC).", "Our DFT code, r²SCAN DFPT Γ-point phonons, permittivity and Born charges with their ground state (12 atoms, 144 k-points, further k-points of its own for the field's response): 3.1 min on 16 vCPUs (AMD EPYC).", "Our DFT code, r²SCAN DFPT Γ-point phonons with their ground state (12 atoms, 450 k-points): 2.8 min on 16 vCPUs (AMD EPYC).", "pydefect, finite-size charge corrections, 21 runs: 3 to 13 s each on 4 vCPUs, summing to 1.9 min.", "Its runs, timed or not, include those on the perfect crystal, and the semilocal search for the defect's structures."]}}